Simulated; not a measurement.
{"formula": "Hf3Pd2Si3", "space_group": "Cmcm", "property": "relaxed structure and formation energy", "method": {"name": "r²SCAN", "program": "dft", "known_error": "On alloys and other crystals with few anions or none in our tests, it missed measured formation enthalpies by 0.05 eV per atom and volumes by 1.5% on average. Its competing phases and elements may have used any of our builds. Put on one zero, their energies agreed within 0.13 meV per atom in nine of ten, but about one magnetic run in fifty ended in another state."}, "notes": ["A learned potential took the relaxation's first steps, and DFT finished it. No distortion of lower symmetry was looked for, except any that an order of spins or orbitals brings, so the crystal may be unstable against one.", "The values with spin–orbit coupling rest on a further run, with no atom moved. All the others leave it out.", "The hull is built from a list of measured and predicted phases of these elements, in the same method. Most of those were relaxed by a learned potential and then loosely by DFT, which in a few left the potential's cell as it was.", "In our tests the cohesive energies of 22 transition metals missed by 0.4 eV per atom on average, and a compound carries its elements' errors in proportion.", "The states at the Fermi level are averaged over about 0.1 eV.", "A label such as Hf1 counts that element's sites, in the structure's order.", "The formation energy is relative to hcp Hf, fcc Pd (ferromagnetic in r²SCAN, unlike the real metal; the moments lower that metal by about 10 meV per Pd atom) and diamond Si.", "Our list of phases has no other structure of this formula, so none was compared."], "values": {"formation_energy_eV_per_atom": -0.914, "energy_above_hull_meV_per_atom": 35, "cohesive_energy_eV_per_atom": 6.08, "band_gap_eV": 0.0, "states_at_fermi_level_per_eV_per_atom": 0.34, "unenhanced_sommerfeld_coefficient_mJ_per_K2_per_mol_of_atoms": 0.8, "density_g_per_cm3": 10.54, "volume_Å3_per_atom": 16.4, "magnetic_order": "none", "formation_energy_with_spin_orbit_eV_per_atom": -0.912, "band_gap_with_spin_orbit_eV": 0.0, "states_at_fermi_level_with_spin_orbit_per_eV_per_atom": 0.34, "dimensions_of_bonding": 3, "is_polar": false, "nearest_neighbours_Å": {"Si–Si": 2.32, "Pd–Si": 2.4, "Hf–Si": 2.73}, "neighbours": {"Hf1": "5 Si (2 at 2.73, 2 at 2.91 and 1 at 3.02 Å), 4 Pd at 3.04 Å and 6 Hf (4 at 3.30 and 2 at 3.52 Å)", "Hf2": "6 Si (2 at 2.73, 2 at 2.79 and 2 at 2.91 Å), 4 Pd (2 at 2.97, 1 at 3.03 and 1 at 3.15 Å) and 5 Hf at 3.30 to 3.52 Å", "Pd": "4 Si (2 at 2.40, 1 at 2.47 and 1 at 2.49 Å), 6 Hf at 2.97 to 3.15 Å and 2 Pd at 2.99 Å", "Si1": "2 Pd at 2.49 Å and 7 Hf (4 at 2.73, 2 at 2.91 and 1 at 3.02 Å)", "Si2": "1 Si at 2.32 Å, 3 Pd (2 at 2.40 and 1 at 2.47 Å) and 5 Hf (1 at 2.73, 2 at 2.79 and 2 at 2.91 Å)"}, "lowest_mixture_of_other_formulas": [{"formula": "HfPdSi", "space_group": "Pnma", "share_of_atoms": 0.75, "formation_energy_eV_per_atom": -0.979, "structure_is_from": "the Materials Project"}, {"formula": "HfSi", "space_group": "Pnma", "share_of_atoms": 0.25, "formation_energy_eV_per_atom": -0.857, "structure_is_from": "the Materials Project"}], "energy_above_that_mixture_meV_per_atom": 35}, "structure": {"cell": {"a": 3.892, "b": 10.368, "c": 13.006}, "sites": [["Hf", "4c", 0, 0.1356, 0.25], ["Hf", "8f", 0, 0.4347, 0.1218], ["Pd", "8f", 0, 0.2764, 0.5849], ["Si", "4c", 0, 0.8447, 0.25], ["Si", "8f", 0, 0.0989, 0.042]], "relaxed_in": "r²SCAN", "before_relaxation": {"source": "a calculated one from the Open Quantum Materials Database", "space_group": "Cmcm", "cell": {"a": 3.92, "b": 10.347, "c": 13.062}, "sites": [["Hf", "4c", 0, 0.1363, 0.25], ["Hf", "8f", 0, 0.4341, 0.1218], ["Pd", "8f", 0, 0.277, 0.5858], ["Si", "4c", 0, 0.8471, 0.25], ["Si", "8f", 0, 0.0987, 0.0426]]}}, "notes_on_the_results": {"notes": ["The relaxed crystal is itself among the listed phases, one built by analogy with a form of Hf₃Ni₂Si₃.", "No lower state came from starting with parallel spins."]}, "run_times": {"relaxation_and_ground_state": ["The learned potential PET-MAD, first guess at the structure, which DFT may not use (16 atoms): 10 s on 4 vCPUs (AMD EPYC).", "r²SCAN single point, 2 runs (16 atoms): 31 s (40 k-points, spin-polarised) and 35 s (180 k-points, light settings) on 4 vCPUs (Intel Xeon).", "r²SCAN single point, 3 runs (16 atoms): from 18 s to 24 s (both of those: 180 k-points, spin-polarised, light settings) on 16 vCPUs (Intel Xeon), summing to 62 s.", "r²SCAN relaxation (16 atoms, 180 k-points, 6 steps): 27 s on 16 vCPUs (Intel Xeon).", "r²SCAN single point with band energies (16 atoms, 160 k-points, bands at 198 k-points): 46 s on 16 vCPUs (Intel Xeon).", "r²SCAN single point with density of states (16 atoms, 96 k-points, 768-point k-mesh for the density of states): 28 s on 16 vCPUs (Intel Xeon).", "r²SCAN+SOC single point with density of states (16 atoms, 96 k-points, 768-point k-mesh for the density of states): 57 s on 16 vCPUs (Intel Xeon).", "Together these used 64 vCPU-minutes."]}}